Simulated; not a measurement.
{"formula": "Sc5Ni2Ge", "space_group": "I4/mcm", "property": "Bader charges", "method": {"name": "r²SCAN, with Bader's analysis of the density", "program": "our DFT code", "known_error": "In our tests on over 100 crystals, our DFT code's and VASP's mean charges of an element differed by 0.01 e in the median, and by about 0.3 e at most, in perchlorates, where our DFT code's match a calculation with all the electrons."}, "notes": ["A Bader charge is not an oxidation state: in a salt it's usually smaller, and in an alloy it also counts how the atoms share the space.", "Our own script averages the atoms' charges, and gives any maximum of the density on a bond between two like atoms of a non-metal or metalloid to those atoms.", "Electrons between the atoms, as in an electride, count as an atom's unless the density has a maximum there."], "values": {"mean_charges_e": {"Sc": 1.34, "Ni": -2.05, "Ge": -2.42}, "mean_basin_volumes_Å3": {"Sc": 13.0, "Ni": 24.6, "Ge": 33.6}, "electrons_outside_the_atoms_per_formula_unit": 0.18}, "structure": {"cell": {"a": 7.024, "c": 12.133}, "sites": [["Sc", "4c", 0, 0, 0], ["Sc", "16l", 0.16, 0.66, 0.1427], ["Ni", "8h", 0.3716, 0.8716, 0], ["Ge", "4a", 0, 0, 0.25]], "relaxed_in": "r²SCAN", "starting_structure": "a calculated one from the Alexandria database"}, "ground_state": {"method": "r²SCAN", "program": "our DFT code", "energy_above_hull_meV_per_atom": 34, "magnetic_order": "none"}, "notes_on_the_results": {"notes": ["The density has maxima away from the nuclei, whose 0.18 electrons per formula unit belong to no atom."]}, "run_times": {"this_property": ["Our DFT code, r²SCAN single point with Bader charges (16 atoms, 288 k-points): 48 s on 4 vCPUs (AMD EPYC)."]}}